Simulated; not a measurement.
{"formula": "Ca3NiMnO6", "space_group": "R-3c", "property": "refractive index and optical absorption", "method": {"name": "r²SCAN+U by independent particles, moved to HSE06's gap, without excitons, local fields, phonons or spin–orbit coupling", "program": "dft", "known_error": "We have no test on magnets, and in our tests on 54 other crystals with direct gaps over 1.2 eV, it missed the refractive index measured below the gap by 3% on average."}, "notes": ["In a magnet one shift for all transitions is crude, and those within an ion's own shell, which colour many such crystals, are missing.", "The onsets share the error of HSE06's gap. In our tests on 44 magnetic insulators of 3d metals, HSE06 missed the measured gap, mostly an edge of absorption, by 0.7 eV on average, and was usually too wide.", "Coordinates of k are in the reciprocal axes of the conventional cell.", "The remaining notes are on the crystal's structure and ground state.", "In our tests on oxides, the gap in r²SCAN with a U missed measured ones by 0.5 eV on average, and was about as often too wide as too narrow.", "r²SCAN+U can choose the wrong magnetic order, or give one to a crystal that really has none."], "caution": "The crystal's structure or ground state is in some doubt; see the notes after the results.", "structure": {"cell": {"a": 9.104, "c": 10.543}, "sites": [["Ca", "18e", 0.3619, 0, 0.25], ["Ni", "6a", 0, 0, 0.25], ["Mn", "6b", 0, 0, 0], ["O", "36f", 0.0302, 0.1799, 0.3916]], "relaxed_in": "r²SCAN+U (U = 2.4 eV on Ni and 1.7 eV on Mn)", "starting_structure": "a calculated one from the Materials Project"}, "values": {"refractive_index_at_long_wavelengths": 2.07, "electronic_permittivity": 4.29, "refractive_index_at_589_nm": 2.14, "refractive_index_at_589_nm_by_polarisation": {"across c": 2.11, "along c": 2.2}, "birefringence_at_long_wavelengths": 0.08, "birefringence_at_589_nm": 0.093, "abbe_number": 23, "onset_of_direct_absorption_at_1_per_μm_eV": 4.25, "onset_above_band_gap_eV": 0.16, "onset_of_direct_absorption_at_10_per_μm_eV": 4.55, "direct_absorption_at_589_nm_per_μm": 0, "efficiency_of_an_ideal_solar_cell_0.5_μm_thick_by_direct_absorption_percent": 0.0}, "ground_state": {"method": "r²SCAN+U", "program": "dft", "energy_above_hull_meV_per_atom": 2, "magnetic_order": "ferrimagnetic", "kind_of_order_is_decided_in_this_method": false}, "notes_on_the_results": {"notes": ["Every transition is moved up by 1.14 eV, which makes the least direct gap 4.22 eV, as in HSE06. The band gap in HSE06 is 4.08 eV, and without phonons nothing is absorbed between the two.", "The transition across r²SCAN+U's least direct gap, at the zone-boundary point k = (0.5, 0.5, 0), is forbidden or nearly so: its Kane energy 2|p|²/m is under 0.01 eV. The first transition at that point whose mean Kane energy is 1 eV or more lies 0.72 eV higher.", "The polarisations' onsets lie close together: their spread, from where one reaches 1 per μm to where all do, is 0.03 eV.", "Up to 11 eV, the mean ε₂, smoothed, has peaks of 6.4 at 5.0 eV, 3.9 at 6.4 eV, 4.6 at 8.3 eV and 4.4 at 8.9 eV.", "The remaining notes are on the crystal's structure and ground state.", "The magnetic order is undecided, since the lowest states are too close to rank with confidence.", "The gap depends on the order: in r²SCAN+U and on the same k-points, another state, with opposed spins and no net moment, has a gap that is 0.09 eV wider."]}, "run_times": {"this_property": ["HSE06 single point with band energies (22 atoms, 32 k-points, bands at 1 k-point, spin-polarised): 3.0 min on 16 vCPUs (AMD EPYC).", "r²SCAN+U single point with independent-particle optics, 2 runs (22 atoms, 160 k-points, spin-polarised): 34 s (1 k-point for the optics, 83 empty bands) and 8.8 min (109 empty bands) on 16 vCPUs (AMD EPYC).", "Together these used 3.3 vCPU-hours."]}}